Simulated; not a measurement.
{"material": "amorphous Ag₈Se₉₂", "family": "infrared chalcogenide glasses", "design": {"base": "Se", "second": "Ag", "second_percent": 8, "third": null, "third_percent": 0, "fourth": null, "fourth_percent": 0}, "nominal_atomic_percent": {"Ag": 8.0, "Se": 92.0}, "method": "One cell of this glass, which learned potentials quenched from the melt and DFT then relaxed. One cell's values scatter about the glass's. The melts were cooled under a load, which was chosen to bring six trial glasses near their measured densities. So fast a quench leaves more disorder than a real glass has, and the composition may really crystallise or unmix. VASP then calculated the cells in r²SCAN+rVV10 at one k-point, without spin. A cell counts as relaxed if no force is over 0.15 eV/Å. A learned potential proposes how the ions follow a strain or a field, and directions in which it slides are pinned. That can leave one cell's modulus a fifth too high. The moduli are Voigt's averages, an upper bound. Neighbours are counted within 0.4 Å of the sum of their covalent radii but not across four-membered rings, and their means are over the atoms. The mean bond length averages each kind of bond's median. The formation energy is from the elements' crystals and molecules, whose runs had their own cutoff and k-meshes, with no correction. The electrons' responses are plain r²SCAN's. The spectrum is of independent electrons on a finer mesh, with the empty bands raised by HSE06's shift. Tauc's line is fitted where α is 100,000 to 400,000 per cm. The index is at 1550 nm, from that spectrum alone. The index leaves out the defects' absorption, below the Tauc gap or under 0.25 eV in r²SCAN. A nearly gapless cell's index can be a fifth from the others'.", "check_against_measurements": {"summary": "Against measurements on chalcogenide films and glasses, this method's mean error, and its root-mean-square error in a change, were: density 3% low and 4% (32 cases, and 1 with no value); Young's modulus 14% low and 20% (32 cases); index 7% high and 11% (18 cases); dielectric constant κ 4% high and 24% (8 cases, and 2 with no value); Tauc gap 22% low and 29% (27 cases). Over amorphous materials of all sorts, they were 1% high and 2% for 50 bond lengths, and 1% high and 13% for 53 coordination numbers. Between like materials the Tauc gap did no better than predicting no change. There were too few cases to judge dielectric constant κ. No formation energy or thermal conductivity was compared.", "properties": {"density": {"bar": "met", "least_change_taken_as_resolved": "10%"}, "Young's modulus": {"bar": "missed, with an error in a change of 20%, against a bar of 13% and 44% for predicting no change", "least_change_taken_as_resolved": "22%"}, "refractive index": {"bar": "missed, with an error in a change of 11%, against a bar of 3.5% and 22% for predicting no change", "least_change_taken_as_resolved": "13%"}, "mean bond length": {"bar": "missed, with an error in a change of 2.7% among films, against a bar of 2% and 22% for predicting no change", "least_change_taken_as_resolved": "4%"}, "mean coordination number": {"bar": "missed, with an error in a change of 13% (15% among films), against a bar of 10% and 69% for predicting no change", "least_change_taken_as_resolved": "17%"}}, "failed": {"Tauc gap, between like materials": "an error in a change of 29%, against a bar of 9% and 24% for predicting no change"}}, "atoms_in_the_cell": {"Ag": 8, "Se": 92}, "density_g_per_cm3": 4.686, "youngs_modulus_gpa": 15.324, "mean_coordination": 2.34, "mean_bond_length_angstrom": 2.437, "formation_energy_ev_per_atom": 0.095, "refractive_index": 3.228, "tauc_gap_ev": 1.0, "bulk_modulus_gpa": 13.577, "shear_modulus_gpa": 5.84, "hse06_gap_between_levels_at_gamma_ev": 0.279, "failures": ["It gave no response to a field. Its gap in r²SCAN is under 0.25 eV, which is too narrow for a finite field."], "structure_from_the_learned_potential": {"cubic_cell_side_angstrom": 14.059, "positions_angstrom": {"Ag": [[11.834, 11.206, 9.953], [5.217, 1.96, 7.036], [11.902, 7.329, 4.463], [12.585, 0.978, 11.244], [8.363, 0.328, 2.38], [12.595, 11.233, 6.618], [3.461, 6.436, 13.642], [5.738, 12.948, 1.345]], "Se": [[6.608, 4.021, 3.005], [8.25, 8.268, 10.023], [6.601, 9.967, 2.488], [2.68, 0.673, 0.858], [11.958, 8.256, 2.047], [8.658, 6.74, 5.879], [7.839, 13.488, 13.937], [2.097, 2.283, 9.027], [2.433, 8.522, 2.368], [9.046, 0.935, 5.76], [6.359, 12.704, 8.691], [4.475, 4.467, 10.464], [6.851, 8.436, 11.974], [6.723, 6.408, 2.882], [8.095, 4.625, 6.594], [13.356, 0.205, 13.719], [4.149, 9.842, 7.916], [11.058, 12.308, 13.796], [11.743, 9.083, 11.827], [4.393, 1.25, 13.282], [0.888, 8.577, 4.173], [9.274, 0.681, 9.691], [9.082, 2.868, 1.437], [9.0, 10.494, 10.011], [12.298, 4.845, 4.255], [1.272, 5.025, 3.501], [4.359, 1.747, 9.439], [0.114, 12.268, 4.781], [3.759, 4.146, 0.719], [7.636, 6.646, 13.211], [8.951, 6.621, 3.512], [1.535, 11.057, 9.45], [1.229, 2.142, 11.172], [1.532, 6.565, 5.253], [10.355, 4.303, 9.245], [4.743, 10.55, 3.897], [11.052, 8.267, 8.106], [8.246, 11.454, 7.994], [3.627, 11.97, 2.44], [6.698, 4.77, 9.854], [11.111, 3.963, 13.035], [11.442, 13.16, 8.065], [5.417, 11.738, 12.957], [4.41, 13.539, 11.786], [13.355, 10.097, 13.225], [10.364, 13.205, 3.372], [4.339, 5.699, 7.261], [9.531, 7.477, 0.376], [10.829, 13.012, 11.537], [5.597, 0.055, 5.137], [12.887, 6.831, 8.148], [0.206, 1.954, 4.651], [1.128, 7.188, 0.875], [3.228, 0.585, 5.319], [3.945, 6.849, 11.028], [0.491, 12.915, 10.425], [13.727, 11.423, 2.63], [0.013, 3.246, 1.377], [3.491, 10.291, 12.991], [4.677, 8.735, 0.189], [5.764, 4.3, 6.003], [6.769, 3.427, 0.763], [0.342, 5.718, 10.585], [8.887, 11.402, 13.991], [13.475, 0.145, 8.724], [6.011, 8.866, 6.77], [1.01, 8.51, 12.979], [8.823, 12.081, 4.744], [7.991, 1.496, 7.737], [4.352, 7.539, 5.769], [5.143, 10.969, 9.697], [2.536, 13.12, 6.942], [13.699, 9.871, 8.694], [2.047, 11.15, 5.755], [7.881, 3.636, 11.53], [1.352, 13.17, 13.834], [5.891, 0.967, 3.017], [11.248, 7.047, 12.876], [10.585, 2.736, 5.154], [13.715, 1.145, 2.381], [12.415, 1.293, 5.802], [11.962, 3.558, 10.944], [12.158, 4.487, 1.937], [11.074, 9.238, 5.951], [8.471, 9.906, 3.962], [11.943, 4.702, 7.614], [2.131, 7.089, 9.614], [7.441, 1.382, 10.957], [1.454, 4.375, 12.105], [11.548, 10.441, 2.689], [3.614, 4.523, 3.015], [10.098, 1.852, 13.681]]}}, "structure_relaxed_by_dft": {"cubic_cell_side_angstrom": 14.228, "positions_angstrom": {"Ag": [[12.246, 11.442, 10.328], [5.156, 1.714, 7.466], [12.436, 7.468, 5.017], [12.793, 0.782, 11.464], [9.033, 0.659, 2.089], [12.578, 11.749, 6.315], [3.748, 6.623, 14.153], [5.713, 13.018, 1.188]], "Se": [[6.63, 3.926, 2.877], [8.446, 8.279, 10.119], [6.78, 10.124, 2.529], [2.947, 0.405, 0.676], [12.046, 8.018, 2.606], [8.469, 6.955, 5.967], [7.803, 13.745, 14.116], [2.078, 2.376, 9.413], [2.513, 8.466, 2.352], [8.904, 1.13, 5.771], [6.564, 12.725, 8.81], [4.549, 5.071, 11.178], [6.88, 8.612, 11.937], [6.658, 6.303, 2.886], [8.135, 4.783, 6.821], [13.552, 0.237, 13.96], [4.203, 9.986, 7.851], [11.054, 12.587, 13.984], [11.715, 9.102, 12.199], [4.08, 1.346, 13.065], [1.145, 8.567, 4.256], [9.226, 0.835, 9.684], [9.18, 3.122, 1.129], [9.31, 10.464, 9.944], [12.437, 5.03, 4.357], [1.228, 4.961, 3.422], [4.351, 1.94, 9.891], [0.071, 12.494, 4.515], [3.739, 4.174, 0.568], [7.528, 6.878, 13.349], [8.823, 6.685, 3.649], [1.631, 11.177, 9.697], [1.018, 2.542, 11.477], [1.654, 6.431, 5.231], [10.37, 4.695, 9.435], [4.858, 10.689, 3.909], [11.308, 8.596, 8.213], [8.374, 11.431, 8.002], [3.73, 11.883, 2.322], [6.662, 5.01, 10.042], [11.869, 3.838, 12.879], [11.846, 13.137, 8.323], [5.335, 11.938, 12.984], [4.506, 13.743, 11.581], [13.386, 10.219, 13.478], [10.598, 13.32, 3.358], [4.389, 5.383, 7.413], [9.211, 7.746, 0.515], [10.879, 13.13, 11.676], [6.194, 13.59, 5.09], [12.889, 6.947, 7.575], [0.069, 2.046, 4.857], [1.098, 7.273, 0.793], [3.971, 0.432, 5.492], [3.813, 7.33, 11.022], [0.684, 13.045, 10.734], [13.908, 11.243, 2.556], [14.019, 3.27, 1.459], [3.42, 10.507, 13.162], [4.78, 8.947, 0.045], [5.934, 4.083, 6.17], [6.672, 3.447, 0.619], [0.351, 6.124, 10.476], [8.889, 11.659, 14.165], [13.851, 0.061, 8.95], [6.032, 8.696, 6.946], [0.928, 8.701, 13.161], [9.1, 12.266, 4.788], [7.949, 1.791, 7.807], [4.415, 7.288, 5.998], [5.198, 11.025, 9.681], [2.643, 13.374, 6.969], [13.948, 9.846, 9.33], [1.959, 11.492, 5.8], [8.008, 3.896, 11.614], [1.292, 13.198, 14.049], [6.41, 0.383, 3.059], [11.142, 7.249, 13.5], [10.662, 2.648, 5.408], [13.856, 1.217, 2.599], [12.53, 1.262, 6.097], [12.084, 3.414, 10.631], [12.091, 4.468, 2.13], [11.278, 9.562, 6.004], [8.571, 10.056, 4.05], [11.569, 4.891, 7.483], [2.266, 7.077, 9.31], [7.61, 1.586, 11.164], [1.253, 4.888, 12.186], [11.714, 10.281, 2.815], [3.448, 4.127, 2.903], [10.557, 2.04, 13.782]]}}, "run_times": ["melt and quench on the learned potential PET-MAD-S 1.6 (with VASP's single points, to correct its pressure), 6 runs (100 atoms): 6,003 to 8,448 s each on 4 vCPUs (AMD EPYC).", "r²SCAN+rVV10 relaxation in VASP, 6 runs (100 atoms): 1,022 to 2,363 s each on 16 vCPUs (AMD EPYC).", "r²SCAN response to a field in VASP, with no result, 3 runs: 104 to 9,102 s each on 16 vCPUs (AMD EPYC).", "r²SCAN+rVV10 elastic constants in VASP, 6 runs (100 atoms): 876 to 3,050 s each on 16 vCPUs (AMD EPYC, Intel Xeon).", "HSE06 levels in VASP, 4 runs (100 atoms): 209 to 486 s each on 16 vCPUs (AMD EPYC, Intel Xeon).", "r²SCAN optical spectrum in VASP, 4 runs (100 atoms): 503 to 721 s each on 16 vCPUs (AMD EPYC, Intel Xeon).", "r²SCAN response to a field in VASP (100 atoms): 8,758 s on 16 vCPUs (AMD EPYC).", "r²SCAN+rVV10 force constants in VASP (100 atoms): 605 s on 16 vCPUs (AMD EPYC)."]}